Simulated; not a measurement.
{"formula": "Sr5Ga6O14", "space_group": "P2_1/c", "property": "phonon spectrum", "method": {"name": "harmonic phonons by finite displacements in r²SCAN", "program": "The DFT code for the forces and phonopy 4.13 for the interpolation, with our own scripts for the force constants and sums", "known_error": "In our tests of r²SCAN on insulators without moments, the highest optical frequency at Γ, without any longitudinal shift, was typically 1.3% from the measured one (91 crystals) and the entropy at 298 K 1.2% (62), with nine in ten within about 6 and 4%, but one soft polar mode was 30% too low."}, "notes": ["The force constants are from frozen waves at 8 distinct wavevectors, on a superlattice that is at least 16 Å across.", "The LO–TO splitting is from Born charges and ε∞ found by perturbation theory with r²SCAN.", "The optical frequencies at Γ are without the shift of the longitudinal modes.", "The sums over the modes are given whether or not the crystal survives to each temperature, and leave out anharmonicity and thermal expansion.", "An instability between the calculated wavevectors could be missed, as could a weak one to a uniform strain.", "The Debye temperature is that of a Debye spectrum with the same mean frequency, and can lie far from the usual one, which rests on the sound waves.", "The dispersion's lines are in the reciprocal axes of the conventional cell, and run from Γ up to the wave that doubles the primitive cell. A point with * is interpolated, which is least sure for the lowest branches, and can make a real mode imaginary. At ζ = 0 the longitudinal modes have their shift for that direction. Only the lowest and the highest modes are listed, and … stands for the rest.", "Wavevectors q are in the reciprocal axes of the conventional cell.", "The remaining notes are on the crystal's structure and ground state.", "The measured crystal that matches it was made under high pressure, and may be only metastable at normal pressure.", "The gap in r²SCAN is typically 20 to 30% too narrow, by our tests."], "values": {"has_imaginary_modes": false, "highest_frequency_cm-1": 766, "optical_frequencies_at_gamma_cm-1": [48, 60, 61, 68, 70, 73, 76, 80, 81, 83, 86, 90, 95, 96, 99, 103, 105, 108, 113, 117, 118, 120, 121, 122, 124, 127, 129, 132, 134, 136, 139, 149, 152, 153, 157, 158, 159, 161, 165, 168, 174, 174, 175, 180, 180, 183, 184, 187, 189, 191, 195, 198, 199, 201, 202, 202, 207, 208, 210, 220, 221, 226, 229, 230, 231, 233, 238, 244, 245, 245, 246, 248, 254, 264, 264, 266, 273, 275, 278, 286, 289, 294, 295, 302, 304, 304, 308, 337, 339, 341, 350, 355, 364, 374, 387, 390, 410, 410, 413, 452, 454, 466, 469, 477, 480, 480, 480, 488, 494, 495, 499, 504, 507, 509, 515, 518, 523, 523, 569, 600, 600, 603, 604, 623, 630, 631, 633, 640, 641, 643, 645, 655, 655, 656, 678, 684, 685, 704, 707, 707, 715, 717, 734, 756, 757, 758, 765], "highest_longitudinal_frequency_at_gamma_cm-1": 766, "frequencies_at_zone_boundary_cm-1": {"q = (0, 0, 1/2)": [26, 26, 43, 43, 66, 66, 68, 68, 73, 73, 83, 83, 86, 86, 91, 91, 100, 100, 102, 102, 112, 112, 114, 114, 120, 120, 121, 121, 127, 127, 132, 132, 142, 142, 150, 150, 152, 152, 156, 156, 161, 161, 168, 168, 175, 175, 181, 181, 184, 184, 191, 191, 193, 193, 198, 198, 202, 202, 208, 208, 213, 213, 224, 224, 230, 230, 231, 231, 238, 238, 243, 243, 251, 251, 257, 257, 263, 263, 269, 269, 278, 278, 288, 288, 294, 294, 302, 302, 304, 304, 339, 339, 346, 346, 356, 356, 389, 389, 401, 401, 404, 404, 454, 454, 469, 469, 477, 477, 486, 486, 489, 489, 499, 499, 504, 504, 517, 517, 521, 521, 571, 571, 600, 600, 603, 603, 625, 625, 633, 633, 642, 642, 649, 649, 652, 652, 680, 680, 686, 686, 706, 706, 716, 716, 733, 733, 757, 757, 761, 761], "q = (1/2, 0, 0)": [41, 44, 48, 53, 54, 64, 65, 78, 80, 81, 85, 86, 91, 92, 94, 102, 103, 104, 105, 105, 105, 108, 114, 116, 119, 121, 122, 127, 130, 130, 136, 138, 139, 144, 148, 150, 151, 152, 154, 155, 157, 161, 168, 168, 169, 172, 174, 179, 180, 186, 187, 188, 190, 196, 197, 198, 198, 203, 204, 206, 209, 211, 213, 215, 218, 222, 224, 225, 231, 237, 238, 238, 248, 250, 251, 252, 258, 263, 273, 279, 285, 286, 289, 292, 298, 305, 311, 312, 322, 330, 335, 343, 344, 361, 366, 371, 375, 378, 389, 409, 414, 422, 449, 450, 469, 471, 481, 481, 482, 485, 490, 492, 498, 501, 508, 508, 509, 510, 514, 521, 551, 554, 604, 606, 609, 614, 623, 630, 633, 639, 643, 644, 646, 653, 655, 659, 676, 676, 700, 701, 704, 705, 709, 711, 711, 724, 754, 757, 763, 765], "q = (1/2, 1/2, 1/2)": [45, 45, 58, 58, 68, 68, 73, 73, 74, 74, 83, 83, 87, 87, 90, 90, 94, 94, 98, 98, 100, 100, 123, 123, 125, 125, 131, 131, 133, 133, 138, 138, 146, 146, 154, 154, 156, 156, 158, 158, 162, 162, 171, 171, 173, 173, 176, 176, 177, 177, 186, 186, 188, 188, 195, 195, 204, 204, 204, 204, 208, 208, 218, 218, 218, 218, 221, 221, 222, 222, 230, 230, 234, 234, 261, 261, 266, 266, 282, 282, 284, 284, 290, 290, 291, 291, 320, 320, 329, 329, 342, 342, 351, 351, 366, 366, 384, 384, 398, 398, 400, 400, 454, 454, 466, 466, 475, 475, 483, 483, 493, 493, 496, 496, 518, 518, 522, 522, 530, 530, 542, 542, 601, 601, 603, 603, 640, 640, 641, 641, 645, 645, 646, 646, 657, 657, 677, 677, 696, 696, 702, 702, 715, 715, 718, 718, 757, 757, 758, 758], "q = (1/2, 1/2, 0)": [46, 46, 59, 59, 64, 64, 68, 68, 79, 79, 84, 84, 88, 88, 92, 92, 100, 100, 101, 101, 102, 102, 117, 117, 125, 125, 131, 131, 137, 137, 138, 138, 144, 144, 147, 147, 151, 151, 161, 161, 165, 165, 169, 169, 172, 172, 175, 175, 179, 179, 186, 186, 191, 191, 198, 198, 202, 202, 208, 208, 210, 210, 212, 212, 218, 218, 221, 221, 225, 225, 229, 229, 236, 236, 261, 261, 264, 264, 276, 276, 286, 286, 295, 295, 298, 298, 316, 316, 328, 328, 337, 337, 349, 349, 371, 371, 380, 380, 399, 399, 413, 413, 453, 453, 469, 469, 475, 475, 483, 483, 493, 493, 497, 497, 508, 508, 511, 511, 532, 532, 549, 549, 601, 601, 604, 604, 640, 640, 641, 641, 645, 645, 648, 648, 656, 656, 677, 677, 695, 695, 706, 706, 711, 711, 719, 719, 755, 755, 760, 760], "q = (0, 1/2, 0)": [47, 47, 55, 55, 62, 62, 67, 67, 78, 78, 92, 92, 93, 93, 100, 100, 101, 101, 105, 105, 109, 109, 114, 114, 124, 124, 127, 127, 129, 129, 132, 132, 136, 136, 144, 144, 147, 147, 153, 153, 160, 160, 165, 165, 176, 176, 178, 178, 185, 185, 189, 189, 193, 193, 195, 195, 201, 201, 206, 206, 210, 210, 212, 212, 218, 218, 225, 225, 230, 230, 240, 240, 252, 252, 254, 254, 260, 260, 281, 281, 286, 286, 296, 296, 301, 301, 310, 310, 314, 314, 340, 340, 344, 344, 371, 371, 387, 387, 399, 399, 411, 411, 457, 457, 468, 468, 474, 474, 484, 484, 491, 491, 499, 499, 506, 506, 510, 510, 519, 519, 554, 554, 612, 612, 617, 617, 627, 627, 630, 630, 642, 642, 650, 650, 655, 655, 682, 682, 691, 691, 700, 700, 716, 716, 721, 721, 758, 758, 761, 761], "q = (0, 1/2, 1/2)": [47, 47, 61, 61, 61, 61, 69, 69, 77, 77, 86, 86, 87, 87, 97, 97, 99, 99, 106, 106, 114, 114, 118, 118, 125, 125, 125, 125, 132, 132, 132, 132, 137, 137, 139, 139, 152, 152, 154, 154, 159, 159, 160, 160, 176, 176, 180, 180, 188, 188, 188, 188, 194, 194, 197, 197, 200, 200, 202, 202, 206, 206, 213, 213, 220, 220, 224, 224, 231, 231, 241, 241, 252, 252, 256, 256, 259, 259, 279, 279, 290, 290, 297, 297, 302, 302, 311, 311, 313, 313, 342, 342, 342, 342, 369, 369, 380, 380, 399, 399, 403, 403, 459, 459, 464, 464, 476, 476, 485, 485, 492, 492, 496, 496, 506, 506, 510, 510, 540, 540, 543, 543, 614, 614, 616, 616, 624, 624, 630, 630, 645, 645, 648, 648, 654, 654, 682, 682, 691, 691, 700, 700, 718, 718, 720, 720, 758, 758, 760, 760], "q = (1/2, 0, 1/2)": [48, 48, 52, 52, 67, 67, 70, 70, 78, 78, 80, 80, 91, 91, 98, 98, 103, 103, 109, 109, 110, 110, 112, 112, 123, 123, 126, 126, 129, 129, 138, 138, 141, 141, 146, 146, 149, 149, 154, 154, 159, 159, 166, 166, 170, 170, 176, 176, 184, 184, 189, 189, 192, 192, 199, 199, 200, 200, 205, 205, 206, 206, 211, 211, 224, 224, 228, 228, 233, 233, 238, 238, 248, 248, 254, 254, 260, 260, 275, 275, 288, 288, 295, 295, 297, 297, 313, 313, 327, 327, 336, 336, 346, 346, 373, 373, 379, 379, 392, 392, 408, 408, 450, 450, 470, 470, 477, 477, 487, 487, 490, 490, 500, 500, 506, 506, 514, 514, 538, 538, 543, 543, 605, 605, 612, 612, 625, 625, 638, 638, 644, 644, 649, 649, 655, 655, 677, 677, 697, 697, 705, 705, 711, 711, 720, 720, 758, 758, 761, 761]}, "dispersion_cm-1": {"(ζ, 0, 0)": {"ζ = 0": [0, 0, 0, 48, 61, 61, 70, 70, 73, 76, 80, 83, 86, 86, 90, 95, 96, "…", 734, 756, 757, 765, 765], "ζ = 1/4*": [21, 32, 52, 57, 58, 61, 67, 70, 73, 74, 82, 83, 86, 90, 92, "…", 729, 755, 757, 764, 765], "ζ = 1/2": [41, 44, 48, 53, 54, 64, 65, 78, 81, 81, 85, 86, 91, 92, 94, "…", 724, 754, 757, 763, 765]}, "(0, ζ, 0)": {"ζ = 0": [0, 0, 0, 48, 60, 61, 68, 72, 73, 76, 80, 81, 83, 90, 93, 95, 96, "…", 734, 757, 758, 760, 765], "ζ = 1/4*": [28, 32, 47, 55, 62, 64, 64, 73, 77, 78, 79, 84, 88, 91, 93, "…", 729, 756, 759, 760, 763], "ζ = 1/2": [47, 47, 55, 55, 62, 62, 67, 67, 78, 78, 92, 92, 93, 93, 100, 100, 101, 101, 105, 105, 109, 109, 114, 114, 124, 124, 127, 127, 129, 129, "…", 700, 700, 716, 716, 721, 721, 758, 758, 761, 761]}, "(0, 0, ζ)": {"ζ = 0": [0, 0, 0, 48, 61, 61, 68, 70, 73, 76, 80, 82, 83, 86, 90, 95, 96, "…", 734, 756, 757, 759, 765], "ζ = 1/4*": [14, 21, 41, 45, 58, 64, 65, 69, 72, 74, 76, 81, 85, 87, 89, "…", 734, 756, 758, 759, 764], "ζ = 1/2": [26, 26, 43, 43, 66, 66, 68, 68, 73, 73, 83, 83, 86, 86, 91, 91, 100, 100, 102, 102, 112, 112, 114, 114, 120, 120, 121, 121, 127, 127, "…", 706, 706, 716, 716, 733, 733, 757, 757, 761, 761]}}, "density_of_states": {"bin_width_cm-1": 40, "percent_of_modes": [0, 6, 10, 11, 10, 10, 5, 6, 4, 3, 2, 4, 7, 2, 0, 5, 5, 5, 3, 1]}, "mean_frequency_cm-1": 327, "mean_frequency_by_element_cm-1": {"Sr": 135, "Ga": 252, "O": 428}, "debye_temperature_of_the_mean_frequency_K": 627, "widest_gap_cm-1": 28, "branch_groups": [{"branches": 102, "range_cm-1": [0, 422], "kinetic_energy_percent": {"O": 41, "Ga": 29, "Sr": 29}}, {"branches": 20, "range_cm-1": [449, 572], "kinetic_energy_percent": {"O": 83, "Ga": 16}}, {"branches": 14, "range_cm-1": [600, 659], "kinetic_energy_percent": {"O": 88, "Ga": 12}}, {"branches": 10, "range_cm-1": [676, 734], "kinetic_energy_percent": {"O": 91}}, {"branches": 4, "range_cm-1": [754, 766], "kinetic_energy_percent": {"O": 94}}], "zero_point_energy_meV_per_atom": 60.8, "vibrational_free_energy_meV_per_atom": {"50 K": 60, "100 K": 58, "200 K": 47, "298 K": 27, "600 K": -70, "1000 K": -254}, "vibrational_entropy_J_per_K_mol_atoms": {"50 K": 2.0, "100 K": 6.6, "200 K": 15.5, "298 K": 22.7, "600 K": 37.9, "1000 K": 50.1}, "isochoric_heat_capacity_J_per_K_mol_atoms": {"50 K": 4.0, "100 K": 9.6, "200 K": 16.2, "298 K": 19.7, "600 K": 23.3, "1000 K": 24.3}, "isochoric_specific_heat_at_298_K_J_per_g_K": 0.455, "mean_on_site_force_constant_N_per_m": {"Sr": 120, "Ga": 374, "O": 210}, "rms_displacement_along_one_axis_at_298_K_Å": {"Sr": 0.098, "Ga": 0.076, "O": 0.097}, "rms_displacement_along_one_axis_at_0_K_Å": {"Sr": 0.043, "Ga": 0.038, "O": 0.059}, "rms_displacement_by_axis_at_298_K_Å": {"Sr": {"a": 0.1, "b": 0.099, "c": 0.096}, "Ga": {"a": 0.08, "b": 0.074, "c": 0.075}, "O": {"a": 0.105, "b": 0.1, "c": 0.087}}}, "structure": {"cell": {"a": 8.156, "b": 8.191, "c": 10.894, "beta": 92.33}, "sites": [["Sr", "2a", 0, 0, 0], ["Sr", "4e", 0.1593, 0.09, 0.469], ["Sr", "4e", 0.4083, 0.7477, 0.0026], ["Ga", "4e", 0.1043, 0.7287, 0.7394], ["Ga", "4e", 0.2688, 0.0862, 0.753], ["Ga", "4e", 0.3867, 0.0598, 0.2122], ["O", "4e", 0.1015, 0.1816, 0.8377], ["O", "4e", 0.1058, 0.7208, 0.9056], ["O", "4e", 0.1633, 0.5774, 0.1618], ["O", "4e", 0.228, 0.5819, 0.6515], ["O", "4e", 0.3369, 0.2381, 0.6387], ["O", "4e", 0.4133, 0.0586, 0.3771], ["O", "4e", 0.4243, 0.0104, 0.8654]], "relaxed_in": "r²SCAN", "starting_structure": "a measured one from the Crystallography Open Database"}, "ground_state": {"method": "r²SCAN", "program": "dft", "energy_above_hull_meV_per_atom": 4, "magnetic_order": "none"}, "notes_on_the_results": {"notes": ["The zone's boundary is listed only where a wave doubles the cell. The softest mode there has 41% of its kinetic energy on Ga, 36% on Sr and 23% on O, and moves the atoms mostly along a. O moves furthest."]}, "run_times": {"this_property": ["r²SCAN single point, 348 runs: from 15 s (50 atoms, 16 k-points) to 64 s (100 atoms, 8 k-points) on 16 vCPUs (AMD EPYC), summing to 3.8 h.", "r²SCAN DFPT permittivity and Born charges with their ground state (50 atoms, 18 k-points, further k-points of its own for the field's response): 71 s on 16 vCPUs (AMD EPYC).", "phonopy, phonon spectrum and thermal properties from given force constants (50 atoms): 14 s on 4 vCPUs (AMD EPYC).", "phonopy, phonon density of states from given force constants (50 atoms): 5 s on 4 vCPUs (AMD EPYC).", "phonopy, phonon dispersion from given force constants (50 atoms): 3 s on 4 vCPUs (AMD EPYC).", "Together these used 61 vCPU-hours."]}}